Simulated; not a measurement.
{"formula": "Ca2RuCu3Ga4", "space_group": "P-4m2", "property": "plasma frequency and Fermi velocity", "method": {"name": "r²SCAN", "program": "The DFT code and BoltzTraP2 26.3.1", "known_error": "In our tests on 28 metals, its plasma frequencies missed the measured ones by 13% in the median and were mostly too high, most of all in the magnets Fe and FeSn, at 1.7 and 2.6 times the measured."}, "notes": ["BoltzTraP2 interpolated the bands from 288 irreducible k-points. The sums over the Fermi surface are at 300 K, without spin–orbit coupling. The plasma frequency is Drude's, unscreened. All electrons are taken to have one mean free path λ, which isn't calculated. Correlations that make electrons heavier are left out."], "values": {"plasma_frequency_eV": 4.51, "rms_fermi_velocity_1e5_m_per_s": 6.07, "resistivity_times_mean_free_path_1e-16_ohm_m2": 15.6, "lowest_plasma_frequency_eV": 3.05, "highest_plasma_frequency_eV": 5.08, "resistivity_times_mean_free_path_along_best_axis_1e-16_ohm_m2": 12.6, "resistivity_times_mean_free_path_along_worst_axis_1e-16_ohm_m2": 28.9}, "structure": {"cell": {"a": 4.047, "c": 10.604}, "sites": [["Ca", "2g", 0, 0.5, 0.2529], ["Ru", "1a", 0, 0, 0], ["Cu", "1b", 0.5, 0.5, 0], ["Cu", "2g", 0, 0.5, 0.6359], ["Ga", "1c", 0.5, 0.5, 0.5], ["Ga", "1d", 0, 0, 0.5], ["Ga", "2g", 0, 0.5, 0.8684]], "relaxed_in": "r²SCAN", "starting_structure": "a calculated one from the Alexandria database"}, "ground_state": {"method": "r²SCAN", "program": "dft", "energy_above_hull_meV_per_atom": 23, "magnetic_order": "none"}, "notes_on_the_results": {"notes": ["The plasma frequency is 5.08 eV in the ab plane and 3.05 along c, with a root mean square of 4.51. On their own k-mesh, these sums have 0.37 states per eV and atom at the Fermi level.", "The resistivity times λ is 12.6 × 10⁻¹⁶ Ω m² in the ab plane and 28.9 along c, with a harmonic mean of 15.6."]}, "run_times": {"this_property": ["r²SCAN single point with band energies (10 atoms, 256 k-points, bands at 50 k-points): 24 s on 4 vCPUs (AMD EPYC).", "r²SCAN single point with band energies, 4 runs (10 atoms, 256 k-points): from 14 s (bands at 126 k-points) to 31 s (bands at 320 k-points) on 16 vCPUs (AMD EPYC), summing to 93 s.", "BoltzTraP2, band interpolation and Boltzmann transport, 3 runs (10 atoms, 10 bands): from 7 s (50 irreducible k-points) to 12 s (288 irreducible k-points) on 4 vCPUs (AMD EPYC), summing to 28 s.", "Together these used 28 vCPU-minutes."]}}